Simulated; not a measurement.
{"formula": "Ca6GaN5", "space_group": "P6_3/mcm", "property": "doping limits", "method": {"name": "r²SCAN supercells of the charged native defects, at one k-point, corrected for their size, and set against HSE06's band edges", "program": "VASP 6.6.1, with our DFT code for the band edges and the permittivity, and pydefect 0.10.1 for the correction", "known_error": "Where two crystals' limits differed by 0.75 eV or more, the one with the lower value had reached the higher measured carrier density in 26 of 26 p-type pairs, mostly against three oxides, and 36 of 47 n-type ones, and in wide gaps the limits can be too hopeful by 0.7 eV or more."}, "notes": ["The limits are from vacancies of Ca, Ga and N; interstitial Ca, Ga and N; the antisites N on Ca, N on Ga, Ca on N, Ga on N, Ga on Ca and Ca on Ga. Net charges are in brackets, with any spin. With its electrons paired, each is taken at its usual charges, or, if it has none, at growing charges of both signs, up to one that is too great for it, and beyond 4 only as far as its ions' full charges lead. Unpaired electrons are tried where one of those states has a level for them. A listed state needn't be the defect's stable one anywhere in the gap, and at a high charge may include carriers that the host traps beside it. The supercell has 72 atoms, and its images lie 10.9 Å apart. There, at one mean-value k-point, away from Γ, VASP relaxed 118 defect structures with PBEsol, and then, with r²SCAN, each defect's best at each charge that it held. A relaxation stops, often at its first step in the second functional, once it is predicted to gain under 4 meV more in the first or 8 meV in the second, and that gain is counted. One that runs out of steps may have up to 50 meV left. The size correction (after Kumagai and Oba) uses a static permittivity of 13.4 to 14.7 by axis.", "A limit is the Fermi level at which the first of these native defects costs nothing, and says nothing of whether a dopant dissolves or is shallow."], "values": {"host_band_gap_eV": 1.63, "p_type_limit_above_valence_band_eV": 0.77, "n_type_limit_below_conduction_band_eV": -0.98, "growth_for_these_limits": "the best for each doping"}, "structure": {"cell": {"a": 6.287, "c": 12.131}, "sites": [["Ca", "12k", 0.4099, 0, 0.1228], ["Ga", "2a", 0, 0, 0.25], ["N", "4d", "1/3", "2/3", 0], ["N", "6g", 0.7036, 0, 0.25]], "relaxed_in": "r²SCAN", "starting_structure": "a calculated one from the Materials Project"}, "ground_state": {"method": "r²SCAN", "program": "our DFT code", "energy_above_hull_meV_per_atom": 0, "magnetic_order": "none"}, "notes_on_the_results": {"notes": ["Aligned by the mean electrostatic potential, HSE06's valence-band top lies 0.47 eV below r²SCAN's, and its conduction-band bottom 0.10 eV above r²SCAN's, whose gap is 1.06 eV with the supercell's settings. The chemical potentials are bounded by the crystal's competing phases, calculated in our DFT code with r²SCAN at 0 K, and by N₂ at 1000 K and 1 bar, with free energies from CODATA and the NIST-JANAF tables. Any lower form of its own formula is ignored.", "p-type limit: 0.77 eV, counted from the valence-band top into the gap. With the Fermi level there, the N vacancy (+) costs nothing. This is in the growth that favours p-type doping most, with chemical potentials, counted from the elements at 0 K, of −0.90 eV for Ca, −1.15 eV for Ga and −1.03 eV for N, in equilibrium with N₂ gas at 1000 K and 1 bar and solid Ca₃N₂ from the Materials Project.", "In that growth, with the Fermi level at the valence-band top, the formation energies, in the order in which the donors would pin it, are −0.77 eV for the N vacancy (+), −1.39 eV for the N vacancy (2+, spin 1/2), −1.56 eV for the N vacancy (3+), −0.82 eV for Ca on N (3+), −0.58 eV for Ga on N (3+, spin 1/2), −0.68 eV for Ca on N (4+, spin 1/2), −0.34 eV for interstitial Ca (2+), −0.45 eV for interstitial Ga (3+), −0.53 eV for Ca on N (5+), −0.20 eV for Ga on N (4+), −0.04 eV for Ga on Ca (+), 0.09 eV for interstitial N (3+), 0.11 eV for interstitial N (2+, spin 1/2), 0.19 eV for Ga on N (2+), 0.25 eV for N on Ga (2+), 0.33 eV for interstitial Ga (2+, spin 1/2), 0.50 eV for interstitial N (+, spin 1), 2.13 eV for N on Ca (3+), 1.02 eV for interstitial Ga (+), 3.36 eV for N on Ca (2+, spin 1/2), 2.80 eV for N on Ca (+) and 3.34 eV for Ca on N (+). Where a defect costs more at a greater charge, by these energies it never takes that charge with the Fermi level in the gap. Around the N vacancy (+), its nearest Ga (at first 1.86 Å away) moves about 0.15 Å inwards.", "n-type limit: −0.98 eV, counted from the conduction-band bottom into the gap, and so inside the band. Only with the Fermi level there would interstitial N (3−) cost nothing. This is in the growth that favours n-type doping most, with chemical potentials, counted from the elements at 0 K, of −0.60 eV for Ca, −0.63 eV for Ga and −1.50 eV for N, in equilibrium with solid Ca₂N from the Materials Project and solid Ca₅Ga₂N₄ from the Materials Project.", "In that growth, with the Fermi level at the conduction-band bottom, the formation energies, in the order in which the acceptors would pin it, are 2.95 eV for interstitial N (3−), 2.87 eV for interstitial N (2−, spin 1/2), 3.08 eV for the Ca vacancy (2−), 4.92 eV for the Ga vacancy (3−), 7.42 eV for N on Ca (4−, spin 1/2), 6.55 eV for N on Ca (3−), 4.39 eV for the Ga vacancy (2−, spin 1/2), 5.07 eV for Ga on N (2−), 5.19 eV for N on Ca (2−, spin 1/2), 2.71 eV for interstitial N (−), 2.72 eV for Ca on Ga (−), 3.59 eV for the Ca vacancy (−, spin 1/2), 4.20 eV for Ga on N (−, spin 1/2) and 4.70 eV for N on Ca (−, spin 1). Where a defect costs more at a greater charge, by these energies it never takes that charge with the Fermi level in the gap. Interstitial N (3−) has 1 Ga at 2.09 Å and 4 Ca at 2.46 to 2.60 Å.", "N on Ga (4+), N on Ga (3+), Ga on N (6+) and Ga on N (5+) are left out, since each doesn't hold that charge here, and takes electrons from the valence band or from distant atoms. Ca on N (2+), the N vacancy (3−), the N vacancy (−), the N vacancy (2−), N on Ca (5−), N on Ga (2−), N on Ga (−), Ca on N (−), Ga on N (4−), Ga on N (3−) and Ga on Ca (−) are left out, since each doesn't hold that charge here, and gives electrons to the conduction band or to distant atoms. Whether a defect holds a charge was tested only in PBEsol or r²SCAN, so a state that is left out might be held with the Fermi level between r²SCAN's band edge and HSE06's. The n-type limit lies beyond r²SCAN's own band edge, so such a state could pin the Fermi level sooner. A hole or an electron in a wide orbital that is made of a band's own states is taken to move with that band's edge from r²SCAN to HSE06. The formation energies above include that change, which is 0.10 eV for N on Ca (2+, spin 1/2), 0.20 eV for Ca on N (+) and 0.10 eV for N on Ca (4−, spin 1/2). Far inside a band, a charge state that wasn't calculated can form first. So may one that the defect doesn't hold at the band's edge. Such a limit can therefore be too hopeful, by up to about 1 eV.", "The remaining notes are on the crystal's structure and ground state.", "At its size, the gap in r²SCAN is typically 20 to 40% too narrow, by our tests, and can be under half the real one."]}, "run_times": {"this_property": ["Our DFT code, r²SCAN single point (24 atoms, 32 k-points): 11 s on 4 vCPUs (AMD EPYC).", "Our DFT code, HSE06 single point with band energies (24 atoms, 75 k-points, bands at 1 k-point): 2.5 min on 16 vCPUs (AMD EPYC).", "Our DFT code, r²SCAN single point with band energies (24 atoms, 75 k-points, bands at 4 k-points): 15 s on 4 vCPUs (AMD EPYC).", "Our DFT code, r²SCAN DFPT Γ-point phonons, permittivity and Born charges with their ground state (24 atoms, 75 k-points, further k-points of its own for the field's response): 82 s on 16 vCPUs (AMD EPYC).", "pydefect, finite-size charge corrections, 156 runs: 2 to 4 s each on 4 vCPUs, summing to 5.9 min.", "Its runs, timed or not, include those on the perfect crystal, and any on an element, but not those behind its hull of competing phases."]}}